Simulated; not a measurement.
{"formula": "Cu2NiSiO5", "space_group": "C2/m", "property": "refractive index and optical absorption", "method": {"name": "r²SCAN+U by independent particles, moved to HSE06's gap, without excitons, local fields, phonons or spin–orbit coupling", "program": "dft", "known_error": "We have no test on magnets, and in our tests on 54 other crystals with direct gaps over 1.2 eV, it missed the refractive index measured below the gap by 3% on average."}, "notes": ["The onsets share the error of HSE06's gap. In our tests on 44 magnetic insulators of 3d metals, HSE06 missed the measured gap, mostly an edge of absorption, by 0.7 eV on average, and was usually too wide.", "The remaining notes are on the crystal's structure and ground state.", "r²SCAN binds monovalent Cu in oxides too weakly against divalent Cu and the metal, by about 0.1 eV for each Cu atom in our test against measurement. So it makes Cu₂O unstable against CuO and Cu, though the real one is stable.", "r²SCAN+U can choose the wrong magnetic order, or give one to a crystal that really has none."], "caution": "Some of these results are doubtful; see the notes after them.", "values": {"refractive_index_at_long_wavelengths": 1.9, "electronic_permittivity": 3.62, "refractive_index_at_589_nm": 1.96, "refractive_index_at_589_nm_by_polarisation": {"at 59° from a": 1.93, "along b": 1.97, "at 30° from c": 1.99}, "birefringence_at_long_wavelengths": 0.061, "birefringence_at_589_nm": 0.065, "abbe_number": 19, "onset_of_direct_absorption_at_1_per_μm_eV": 3.6, "onset_above_band_gap_eV": 0.06, "onset_of_direct_absorption_at_10_per_μm_eV": 3.86, "direct_absorption_at_589_nm_per_μm": 0, "efficiency_of_an_ideal_solar_cell_0.5_μm_thick_by_direct_absorption_percent": 0.8}, "structure": {"cell": {"a": 9.343, "b": 6.249, "c": 7.91, "beta": 118.78}, "sites": [["Cu", "4e", 0.25, 0.25, 0], ["Cu", "4i", 0.1122, 0, 0.1997], ["Ni", "4h", 0, 0.2624, 0.5], ["Si", "4i", 0.2719, 0, 0.648], ["O", "4i", 0.1048, 0, 0.4335], ["O", "4i", 0.1288, 0, 0.9702], ["O", "4i", 0.4353, 0, 0.6276], ["O", "8j", 0.2433, 0.2174, 0.7447]], "relaxed_in": "r²SCAN+U (U = 2.4 eV on Ni)", "starting_structure": "a calculated one from the Open Quantum Materials Database"}, "ground_state": {"method": "r²SCAN+U", "program": "dft", "energy_above_hull_meV_per_atom": 42, "magnetic_order": "antiferromagnetic"}, "notes_on_the_results": {"notes": ["Every transition is moved up by 2.41 eV, which makes the least direct gap 3.60 eV, as in HSE06. The band gap in HSE06 is 3.55 eV, and without phonons nothing is absorbed between the two.", "The transition across r²SCAN+U's least direct gap is weak: its Kane energy 2|p|²/m is 0.02 eV, as a mean over polarisations. No transition at that point up to 3.0 eV higher has a mean Kane energy of 1 eV.", "Some polarisation reaches 1 per μm at 3.60 eV, and at 3.70 eV all of them do, a spread of 0.10 eV. The first polarisation lies along b and the last at 42° from c, 90° apart.", "Up to 11 eV, the mean ε₂, smoothed, has peaks of 3.4 at 4.2 eV, 1.7 at 6.0 eV, 2.1 at 7.3 eV and 2.2 at 9.6 eV.", "The shift exceeds the gap that it corrects, so the strength of the absorption near the edge is uncertain. Where that absorption is strong, the index is uncertain too, even at long wavelengths. In a magnet one shift for all transitions is crude, and those within an ion's own shell, which colour many such crystals, are missing. Its magnetic order, with its orbitals, has less symmetry than the given structure, and so adds to any difference between polarisations. Domains, or warmth, would average that part out.", "The remaining notes are on the crystal's structure and ground state.", "In its magnetic order, a distortion shifts atoms by up to 0.02 Å, which is averaged out in the structure that is given.", "The crystal has moments on Cu, which has no U, and in our tests on such compounds the gap in r²SCAN+U was typically a third of HSE06's."]}, "run_times": {"this_property": ["HSE06 single point with band energies (36 atoms, 24 k-points, bands at 4 k-points, spin-polarised): 2.4 min on 32 vCPUs (AMD EPYC).", "r²SCAN+U single point with independent-particle optics, 2 runs (36 atoms, 96 k-points, spin-polarised): 2.2 min (1 k-point for the optics, 65 empty bands) and 49 min (114 empty bands) on 16 vCPUs (AMD EPYC).", "Together these used 15 vCPU-hours."]}}